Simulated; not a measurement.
{"formula": "AgMg2F5", "space_group": "Cmcm", "property": "lattice thermal conductivity", "of": {"temperature_K": 600}, "method": {"name": "the phonons' Boltzmann equation with three-phonon, four-phonon and isotope scattering, and wave-like tunnelling between branches, on forces from r²SCAN", "program": "The DFT code, phono3py 4.13 and FourPhonon 1.3, with our own scripts for the force constants", "known_error": "In our tests near 300 K, some in PBEsol, crystals that were too anharmonic for this method or had imaginary modes came out at 0.3 to 4 times the measured value."}, "notes": ["The crystal is taken as perfectly ordered, and any mixing of its elements on one kind of site, as in a solid solution, would usually lower the conductivity, and greatly if their masses differ widely.", "An element's sites are numbered in the order in which the structure lists them.", "Wavevectors q are in the reciprocal axes of the conventional cell.", "The remaining notes are on the crystal's structure and ground state.", "r²SCAN puts Cu's and Ag's filled d levels too high, so such a compound's gap is typically 1 to 2 eV too narrow, and can close."], "caution": "Some of these results are doubtful; see the notes after them.", "values": {"conductivity_W_per_m_K": null}, "structure": {"cell": {"a": 3.897, "b": 10.141, "c": 10.009}, "sites": [["Ag", "4c", 0, 0.0675, 0.25], ["Mg", "8f", 0, 0.357, 0.0604], ["F", "4c", 0, 0.308, 0.25], ["F", "8f", 0, 0.1759, 0.5348], ["F", "8f", 0, 0.4547, 0.6134]], "relaxed_in": "r²SCAN", "starting_structure": "a calculated one from the Alexandria database"}, "ground_state": {"method": "r²SCAN", "program": "dft", "energy_above_hull_meV_per_atom": 51, "magnetic_order": "none"}, "notes_on_the_results": {"notes": ["The conductivity isn't settled, since at 600 K the calculated widths of its phonons are on average 9.1% of their frequencies, and we trust this perturbation theory only up to 8%. The fitted force constants give no imaginary phonon.", "The solution itself came to 2.12 W/(m K), as a mean over directions. That and the figures below may be far off, and count as no values. In our tests, crystals that were too anharmonic mostly came out at 0.4 to 0.9 times their measured conductivities, but CuI at 4 times. The force constants were fitted to the forces in 86 randomly displaced supercells, with Born charges found by perturbation theory with r²SCAN.", "By direction, the solution came to 2.54 W/(m K) along a, 1.82 along b and 2.00 along c.", "The heat capacity is 3.20 MJ/(m³ K). In displacements as large as classical thermal motion's, the cubic forces are 30% of the harmonic ones. The strongest bonds set that figure, which says little of a loosely held atom. Over all the modes, most of which carry little heat, the phonons' widths are on average 9.1% of their frequencies. Four-phonon collisions make 24% of the scattering of those that carry the heat.", "Half of the heat is carried by phonons below 53 cm⁻¹, and nine tenths below 330, in a spectrum that reaches 576. Half is carried by free paths of over 4.3 nm, in modes that hold 0.88% of the heat capacity. Half is carried by phonons that are faster than 2.3 km/s, and half by those that live longer than 2.1 ps. These medians follow whichever modes still carry the heat, so more scattering can raise them.", "By frequency, in steps of 50 cm⁻¹ from zero, the shares of the heat are 49, 11, 10, 8, 5, 5, 4, 3 and 3%, with 3% above 450. By branch, counted from the lowest at each wavevector, the first 6 carry 22, 20, 10, 3, 3 and 2%, and the other 42 together 41%.", "These are the 8 modes with the largest shares of the heat on this mesh of 550 wavevectors, each with its number of equivalent wavevectors, its frequency, speed and lifetime, and their joint share: branch 2 at q = (0, 1/5, 0), ×2, 16 cm⁻¹, 2.4 km/s, 95 ps, 5.3%; branch 1 at q = (0, 1/5, 0), ×2, 16 cm⁻¹, 2.3 km/s, 74 ps, 3.9%; branch 1 at q = (1/11, 0, 0), ×2, 20 cm⁻¹, 2.5 km/s, 50 ps, 3.7%; branch 1 at q = (1/11, 0, 1/5), ×4, 24 cm⁻¹, 2.3 km/s, 26 ps, 2.7%; branch 1 at q = (0, 0, 1/5), ×2, 15 cm⁻¹, 2.2 km/s, 50 ps, 2.5%; branch 3 at q = (0, 0, 1/5), ×2, 37 cm⁻¹, 5.2 km/s, 8.1 ps, 2.2%; branch 3 at q = (0, 1/5, 0), ×2, 28 cm⁻¹, 3.9 km/s, 15 ps, 2.2%; branch 2 at q = (0, 1/5, 1/5), ×4, 25 cm⁻¹, 2.6 km/s, 16 ps, 2.0%. The modes nearest Γ also stand for the longer waves that the mesh misses, so their shares, and those of the lowest frequencies, depend on the mesh. The four-phonon rates are sampled at random, so the lifetime and share of a mode that is scattered mostly that way can be far off.", "It would be 22% higher without four-phonon scattering, the same with one isotope of each element, and the same by relaxation times. Tunnelling between modes gives 38% of it, or 0.81 W/(m K), which is left out of the shares of the heat above. Our own correction for the longest sound waves, which phono3py's mesh samples poorly, gives 9% of the conductivity. In grains of 100 nm, whose walls scatter every phonon, it is 1.86 W/(m K), or 88% as much. That includes 0.81 W/(m K) of tunnelling, which was calculated again with the walls' scattering added to the modes' widths. Of the heat in those grains, tunnelling aside, half is carried below 99 cm⁻¹ and nine tenths below 353, and the lowest three branches carry 41%. With tunnelling, the conductivity within such a grain is 2.33 W/(m K) along a, 1.44 along b and 1.80 along c. Tunnelling isn't calculated again for the mean values without four-phonon scattering and with one isotope of each element, but is held at 0.81 W/(m K).", "By the fitted force constants, the lowest optical mode at Γ is 62 cm⁻¹, moving the atoms mostly along a, with 81% of its kinetic energy on Ag and 19% on F (17% on F3); and the lowest mode of the waves that double the cell, at q = (0, 0, 1/2), is 37 cm⁻¹, moving the atoms mostly along b, with 49% of its kinetic energy on Ag, 34% on F (14% on F2 and 13% on F3) and 17% on Mg. Under 40 cm⁻¹ the fit can be off by tens of cm⁻¹, and can hide a weak instability. A mode can be low because its atoms are heavy, so these shares needn't show which atom is held most loosely.", "At 600 K its phonons are strongly damped. Heat then also shifts their frequencies, which is left out, and can change the value by a third or more.", "A separate calculation of its harmonic spectrum, by frozen waves, found no imaginary mode at its own wavevectors."]}, "run_times": {"this_property": ["Drawing of randomly displaced supercells: 2 s on 4 vCPUs (AMD EPYC).", "r²SCAN single point, 84 runs: from 5 s (64 atoms, 8 k-points) to 18 s (80 atoms, 2×2×2 k-mesh) on 16 vCPUs (AMD EPYC), summing to 15 min.", "r²SCAN single point, 6 runs (48 atoms): from 16 s (8 k-points) to 21 s (2×2×2 k-mesh) on 4 vCPUs (AMD EPYC), summing to 1.9 min.", "r²SCAN DFPT permittivity and Born charges with their ground state (16 atoms, 80 k-points, further k-points of its own for the field's response): 21 s on 16 vCPUs (AMD EPYC).", "phono3py and FourPhonon, phonon Boltzmann transport with three-phonon scattering and randomly sampled four-phonon processes, after a fit of force constants to given forces (16 atoms, 550 three-phonon q-points): 3.5 min on 16 vCPUs (AMD EPYC).", "Together these used 5.1 vCPU-hours."]}}